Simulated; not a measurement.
{"formula": "C14H14Au2Cl2FeO2", "space_group": "P-1", "property": "electric field gradients and quadrupole couplings", "method": {"name": "r²SCAN+rVV10", "program": "dft", "known_error": "These runs use's own PAW data, which differ from the ground state's."}, "notes": ["The gradients are for atoms at rest. Vzz is the tensor's principal value of largest size. A coupling is the size of eQVzz/h, for the isotope's tabulated quadrupole moment Q (Stone, IAEA, INDC(NDS)-0833, 2021). A site's number counts its element's sites in the structure's order.", "Spin–orbit coupling is left out, which can move the gradients at and beside Au. In our tests it moved some heavy elements' by next to nothing, and Bi's in Bi₂Se₃ by over half.", "Our tests had no ²H. Where water or a CH₃, NH₃ or NH₄ group turns, a measured coupling is an average, and can be far smaller."], "caution": "Some of these results are doubtful; see the notes after them.", "structure": {"cell": {"a": 6.709, "b": 10.131, "c": 12.185, "alpha": 101.46, "beta": 90.36, "gamma": 109.45}, "sites": [["Fe", "2i", 0.213, 0.0372, 0.253], ["Au", "2i", 0.0817, 0.587, 0.2048], ["Au", "2i", 0.3078, 0.3295, 0.7479], ["H", "2i", 0.0248, 0.9002, 0.9063], ["H", "2i", 0.0191, 0.6132, 0.4335], ["H", "2i", 0.0805, 0.0596, 0.5951], ["H", "2i", 0.1725, 0.2211, 0.4514], ["H", "2i", 0.2073, 0.7028, 0.5526], ["H", "2i", 0.2022, 0.3158, 0.2614], ["H", "2i", 0.2637, 0.397, 0.9964], ["H", "2i", 0.2711, 0.5859, 0.439], ["H", "2i", 0.2533, 0.8213, 0.0811], ["H", "2i", 0.3698, 0.317, 0.0902], ["H", "2i", 0.3822, 0.7538, 0.7246], ["H", "2i", 0.482, 0.9354, 0.5808], ["H", "2i", 0.459, 0.097, 0.0699], ["H", "2i", 0.5144, 0.369, 0.9743], ["C", "2i", -0.0101, 0.095, 0.181], ["C", "2i", 0.0387, 0.9879, 0.6528], ["C", "2i", 0.1051, 0.029, 0.7716], ["C", "2i", 0.0907, 0.1584, 0.3713], ["C", "2i", 0.1074, 0.2092, 0.2694], ["C", "2i", 0.1868, 0.6612, 0.4625], ["C", "2i", 0.2164, 0.1735, 0.8296], ["C", "2i", 0.2565, 0.7672, 0.3039], ["C", "2i", 0.3408, 0.9084, 0.1494], ["C", "2i", 0.3572, 0.3291, 1.004], ["C", "2i", 0.3617, 0.896, 0.2646], ["C", "2i", 0.4649, 0.8682, 0.7459], ["C", "2i", 0.4498, 0.0524, 0.1439], ["C", "2i", 0.4803, 0.0371, 0.3295], ["O", "2i", 0.2468, 0.1865, 0.9377], ["O", "2i", 0.2835, 0.7844, 0.4128], ["Cl", "2i", 0.1216, 0.6299, 0.9069], ["Cl", "2i", 0.4127, 0.4962, 0.6368]], "relaxed_in": "r²SCAN+rVV10", "starting_structure": "a measured one from the Crystallography Open Database"}, "values": {"sites": {"Fe": {"Vzz_1e21_V_per_m2": 9.38, "asymmetry": 0.62}, "Au1": {"Vzz_1e21_V_per_m2": -60.0, "asymmetry": 0.09, "Vzz_axis": "towards a neighbouring C", "isotope": "197Au", "quadrupole_coupling_size_MHz": 794, "highest_NQR_line_MHz": 397}, "Au2": {"Vzz_1e21_V_per_m2": -62.1, "asymmetry": 0.04, "Vzz_axis": "towards a neighbouring C", "isotope": "197Au", "quadrupole_coupling_size_MHz": 821, "highest_NQR_line_MHz": 411}, "H1": {"Vzz_1e21_V_per_m2": 2.83, "asymmetry": 0.05, "isotope": "2H", "quadrupole_coupling_size_MHz": 0.196, "highest_NQR_line_MHz": 0.149}, "H2": {"Vzz_1e21_V_per_m2": 2.51, "asymmetry": 0.11, "isotope": "2H", "quadrupole_coupling_size_MHz": 0.173, "highest_NQR_line_MHz": 0.135}, "H3": {"Vzz_1e21_V_per_m2": 2.84, "asymmetry": 0.06, "isotope": "2H", "quadrupole_coupling_size_MHz": 0.196, "highest_NQR_line_MHz": 0.15}, "H4": {"Vzz_1e21_V_per_m2": 2.75, "asymmetry": 0.05, "isotope": "2H", "quadrupole_coupling_size_MHz": 0.19, "highest_NQR_line_MHz": 0.145}, "H5": {"Vzz_1e21_V_per_m2": 2.69, "asymmetry": 0.11, "isotope": "2H", "quadrupole_coupling_size_MHz": 0.186, "highest_NQR_line_MHz": 0.144}, "H6": {"Vzz_1e21_V_per_m2": 2.75, "asymmetry": 0.05, "isotope": "2H", "quadrupole_coupling_size_MHz": 0.19, "highest_NQR_line_MHz": 0.145}, "H7": {"Vzz_1e21_V_per_m2": 2.54, "asymmetry": 0.12, "isotope": "2H", "quadrupole_coupling_size_MHz": 0.176, "highest_NQR_line_MHz": 0.137}, "H8": {"Vzz_1e21_V_per_m2": 2.51, "asymmetry": 0.1, "isotope": "2H", "quadrupole_coupling_size_MHz": 0.173, "highest_NQR_line_MHz": 0.135}, "H9": {"Vzz_1e21_V_per_m2": 2.68, "asymmetry": 0.05, "isotope": "2H", "quadrupole_coupling_size_MHz": 0.185, "highest_NQR_line_MHz": 0.141}, "H10": {"Vzz_1e21_V_per_m2": 2.66, "asymmetry": 0.11, "isotope": "2H", "quadrupole_coupling_size_MHz": 0.184, "highest_NQR_line_MHz": 0.143}, "H11": {"Vzz_1e21_V_per_m2": 2.71, "asymmetry": 0.06, "isotope": "2H", "quadrupole_coupling_size_MHz": 0.187, "highest_NQR_line_MHz": 0.143}, "H12": {"Vzz_1e21_V_per_m2": 2.8, "asymmetry": 0.06, "isotope": "2H", "quadrupole_coupling_size_MHz": 0.194, "highest_NQR_line_MHz": 0.148}, "H13": {"Vzz_1e21_V_per_m2": 2.83, "asymmetry": 0.04, "isotope": "2H", "quadrupole_coupling_size_MHz": 0.195, "highest_NQR_line_MHz": 0.149}, "H14": {"Vzz_1e21_V_per_m2": 2.58, "asymmetry": 0.12, "isotope": "2H", "quadrupole_coupling_size_MHz": 0.179, "highest_NQR_line_MHz": 0.139}, "C1": {"Vzz_1e21_V_per_m2": 2.48, "asymmetry": 0.46}, "C2": {"Vzz_1e21_V_per_m2": 2.23, "asymmetry": 0.38}, "C3": {"Vzz_1e21_V_per_m2": 1.61, "asymmetry": 0.2}, "C4": {"Vzz_1e21_V_per_m2": 2.75, "asymmetry": 0.22}, "C5": {"Vzz_1e21_V_per_m2": 2.99, "asymmetry": 0.36}, "C6": {"Vzz_1e21_V_per_m2": 5.72, "asymmetry": 0.06}, "C7": {"Vzz_1e21_V_per_m2": 5.74, "asymmetry": 0.91}, "C8": {"Vzz_1e21_V_per_m2": 5.84, "asymmetry": 0.9}, "C9": {"Vzz_1e21_V_per_m2": 2.64, "asymmetry": 0.47}, "C10": {"Vzz_1e21_V_per_m2": 5.66, "asymmetry": 0.05}, "C11": {"Vzz_1e21_V_per_m2": 1.69, "asymmetry": 0.22}, "C12": {"Vzz_1e21_V_per_m2": 2.95, "asymmetry": 0.4}, "C13": {"Vzz_1e21_V_per_m2": 2.85, "asymmetry": 0.2}, "C14": {"Vzz_1e21_V_per_m2": 2.25, "asymmetry": 0.51}, "O1": {"Vzz_1e21_V_per_m2": 13.7, "asymmetry": 0.04, "isotope": "17O", "quadrupole_coupling_size_MHz": 8.46, "highest_NQR_line_MHz": 2.54}, "O2": {"Vzz_1e21_V_per_m2": 13.8, "asymmetry": 0.05, "isotope": "17O", "quadrupole_coupling_size_MHz": 8.54, "highest_NQR_line_MHz": 2.56}, "Cl1": {"Vzz_1e21_V_per_m2": 14.9, "asymmetry": 0.14, "isotope": "35Cl", "quadrupole_coupling_size_MHz": 29.4, "highest_NQR_line_MHz": 14.8}, "Cl2": {"Vzz_1e21_V_per_m2": 13.9, "asymmetry": 0.12, "isotope": "35Cl", "quadrupole_coupling_size_MHz": 27.6, "highest_NQR_line_MHz": 13.8}}}, "ground_state": {"method": "r²SCAN+rVV10", "program": "dft", "energy_above_hull_meV_per_atom": 284, "magnetic_order": "none"}, "notes_on_the_results": {"notes": ["By Löwdin's projections in the DFT code, Au1's d orbitals hold 9.53 electrons, and dxy + dx²−y² − (dxz + dyz)/2 − dz² is +0.36, with z along the axis of Vzz; Au2's d orbitals hold 9.53 electrons, and dxy + dx²−y² − (dxz + dyz)/2 − dz² is +0.36, with z along the axis of Vzz. These counts move charge from anions to cations, so they compare only between sites with like neighbours, and to about 0.03 electron. A positive imbalance makes Vzz more positive, but uneven p orbitals, which aren't counted, often outweigh it.", "The gradient at Au1 and Au2 is less sure than the known error says. Those of linear gold(I) were 11 to 38% too small, and those of square-planar gold(III) up to 1.9 mm/s off, most of all where the measured one is near zero.", "Where the asymmetry is near 1, Vzz's sign and axis say little.", "The remaining notes are on the crystal's structure and ground state.", "In our tests on crystals of molecules, so narrow a gap in r²SCAN+rVV10 was typically 40 to 50% narrower than HSE06's."]}, "run_times": {"this_property": ["r²SCAN+rVV10 single point with electric field gradients (70 atoms, 64 k-points): 69 s on 4 vCPUs (Intel Xeon).", "r²SCAN+rVV10 single point (70 atoms, 64 k-points): 75 s on 16 vCPUs (Intel Xeon).", "Together these used 25 vCPU-minutes."]}}